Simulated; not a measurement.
{"formula": "HgCr2S4", "space_group": "Fd-3m", "property": "the gap and the moments in a hybrid functional", "method": {"name": "a hybrid functional, starting from the crystal as relaxed in r²SCAN", "program": "dft", "settings": {"hybrid": "B3LYP"}, "run_in": "B3LYP", "as_run": ["The DFT code calculated the crystal as relaxed in r²SCAN, with no atom moved and in its magnetic order, in B3LYP, which has 20% exact exchange at every range, with parameters fitted to molecules."], "in_general": "Bands and any moments are made self-consistent in the hybrid from the ground state's magnetic order, with atoms held and without spin–orbit coupling. The less a crystal screens, the more exact exchange it needs. In our tests against 125 nonmagnetic solids' measured gaps, HSE06 was mostly nearer where PBE0 gave under 5 eV, which averaged 0.5 too wide. PBE0 was nearer above. Beyond 6.5 eV both fell short. The DFT code gives the levels and the moments, and our own scripts find the band edges among them."}, "notes": ["The DFT code calculated the crystal as relaxed in r²SCAN, with no atom moved and in its magnetic order, in B3LYP, which has 20% exact exchange at every range, with parameters fitted to molecules."], "values": {"band_gap_by_B3LYP_in_eV": 1.32}, "structure": {"origin_choice": 2, "cell": {"a": 10.295}, "sites": [["Hg", "8a", 0.125, 0.125, 0.125], ["Cr", "16d", 0.5, 0.5, 0.5], ["S", "32e", 0.2658, 0.2658, 0.2658]], "relaxed_in": "r²SCAN", "starting_structure": "a calculated one from the Materials Project"}, "notes_on_the_results": {"notes": ["Band gap (B3LYP): 1.32 eV, from the top of the valence bands at Γ in the majority spin to the bottom of the conduction bands at Γ in the other. The least direct gap within one spin is 1.42 eV, at Γ. r²SCAN's own gap is 0.42 eV, from a point near k = (0.22, 0.22, 0) to Γ, and its least direct gap within one spin is 0.50 eV. Here k is in the reciprocal axes of the conventional cell.", "Moments in B3LYP: Cr 2.83 (2.80 before) μB, with a net moment of 6.00 μB per formula unit."]}, "run_times": {"this_calculation": ["B3LYP single point (14 atoms, 3×3×3 k-mesh, spin-polarised): 33 s on 16 vCPUs (AMD EPYC).", "B3LYP single point with band energies (14 atoms, 3×3×3 k-mesh, bands at 4 k-points, spin-polarised): 56 s on 16 vCPUs (Intel Xeon).", "Together these used 24 vCPU-minutes."]}}